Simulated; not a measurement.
{"formula": "Mg2VO4", "space_group": "I4_1/amd", "property": "dielectric response", "method": {"name": "PBEsol+U (U = 2.4 eV on V) perturbation theory, at 0 K, in its magnetic order", "program": "dft", "known_error": "In our tests of PBEsol on magnetic insulators, nearly all with a U, the electronic permittivity was typically 17% above the measured one (17 crystals, whose mean errors ran from 5 to 40%), and the static one typically 15% off, mostly too high, and at worst by about 43% (19, many measured at room temperature)."}, "notes": ["The indices and the reflectance, at normal incidence, hold well below the gap and above the vibrations, and the polarisability is by Clausius and Mossotti's relation. A single permittivity is a mean over directions, and the single index and the reflectance follow from the mean electronic permittivity. The principal indices are listed lowest first, and the birefringence is their spread.", "Tensors have x along a and y in the plane of a and b, and a Born tensor is that of the atom at its site's listed position, with a row for each direction of the field.", "The listed frequencies are harmonic, at Γ and transverse, with each degenerate set given once. Stability away from Γ wasn't calculated.", "The remaining notes are on the crystal's structure and ground state.", "A real form can lie above another if it is made at high pressure or temperature. DFT can also misrank two forms, as r²SCAN puts rutile above anatase, and hcp Co above bcc.", "r²SCAN+U can choose the wrong magnetic order, or give one to a crystal that really has none.", "A U can give moments to a compound with one d electron that really has none, as it does the metal SrVO₃, and VO₂, whose ions really pair."], "caution": "Some of these results are doubtful; see the notes after them.", "values": {"static_permittivity": 13.5, "electronic_permittivity": 4.24, "ionic_permittivity": 9.25, "refractive_index": 2.06, "principal_refractive_indices": [2.044, 2.066, 2.066], "birefringence": 0.021, "reflectance_below_the_gap": 0.12, "electronic_polarisability_Å3_per_formula_unit": 8.97, "static_permittivity_tensor": [[15.2, 0, 0], [0, 15.2, 0], [0, 0, 9.96]], "electronic_permittivity_tensor": [[4.27, 0, 0], [0, 4.27, 0], [0, 0, 4.18]], "born_charges_e": [{"site": "Mg", "mean": 2.4, "tensor": [[2.86, 0, 0], [0, 1.94, 0.65], [0, 0.58, 2.41]]}, {"site": "V", "mean": 3.68, "tensor": [[3.96, 0, 0], [0, 3.96, 0], [0, 0, 3.11]]}, {"site": "O", "mean": -2.12, "tensor": [[-1.53, 0, 0], [0, -2.85, -0.98], [0, -0.82, -1.98]]}], "infrared_active_frequencies_cm-1": [187, 208, 269, 361, 380, 393, 415, 427, 589, 674], "permittivity_that_each_adds": [0.16, 1.67, 0.06, 4.43, 1.38, 0.02, 0.01, 0.02, 1.03, 0.46], "other_optical_frequencies_cm-1": [198, 199, 220, 245, 300, 306, 317, 326, 336, 411, 440, 442, 479, 489, 525, 568, 659, 744, 761], "highest_polar_longitudinal_frequency_cm-1": 815}, "structure": {"origin_choice": 2, "cell": {"a": 5.84, "c": 8.467}, "sites": [["Mg", "8c", 0, 0, 0], ["V", "4b", 0, 0.25, 0.375], ["O", "16h", 0, 0.0018, 0.2454]], "relaxed_in": "r²SCAN+U (U = 1 eV on V)", "starting_structure": "a calculated one from the Materials Project"}, "ground_state": {"method": "r²SCAN+U", "program": "dft", "energy_above_hull_meV_per_atom": 43, "magnetic_order": "ferromagnetic", "kind_of_order_is_decided_in_this_method": false}, "notes_on_the_results": {"notes": ["Perturbation theory here doesn't take r²SCAN+U with spin, so the crystal was relaxed again in PBEsol+U, with a U of 2.4 eV on V. These results are for that crystal, and the structure that is given is the one from which it began. The new cell is 0.2% larger, and its gap on the k-mesh is 0.70 eV.", "Of the 9.25 that the ions add to the mean permittivity, 4.43 comes from the vibration at 361 cm⁻¹ (kinetic energy 65% Mg and 33% O), 1.67 from that at 208 cm⁻¹ (36% O, 34% V and 31% Mg) and 1.38 from that at 380 cm⁻¹ (56% Mg and 44% O). The lowest vibration that adds 0.1 or more is at 187 cm⁻¹ (71% Mg and 26% O), and adds 0.16. The polar vibrations' mean frequency, weighted by what each adds and taken over inverse squares, is 318 cm⁻¹.", "The lowest optical vibration's kinetic energy is 71% Mg and 26% O, and the highest one's 100% O.", "With so narrow a gap the electronic permittivity can be far off.", "The structure's symmetry forbids piezoelectricity.", "The remaining notes are on the crystal's structure and ground state.", "Another structure of this formula, one built by analogy in space group Imma, lies 29 meV per atom below the crystal.", "The magnetic order is undecided, since the lowest states are too close to rank with confidence.", "The gap depends on the order: in r²SCAN+U and on the same k-points, another state, with opposed spins and no net moment, has a gap that is 0.11 eV wider."]}, "run_times": {"this_property": ["PBEsol+U single point, 5 runs (14 atoms, spin-polarised): from 2 s (75 k-points, light settings) to 12 s (8×8×8 k-mesh) on 4 vCPUs (AMD EPYC), summing to 23 s.", "PBEsol+U search for the lowest filling of the orbitals, 2 runs (14 atoms, 16 k-points, spin-polarised, light settings): 2 to 17 s each on 4 vCPUs (AMD EPYC).", "PBEsol+U relaxation (14 atoms, 5×5×5 k-mesh, spin-polarised, 5 steps): 18 s on 4 vCPUs (AMD EPYC).", "PBEsol+U relaxation (14 atoms, 7×7×7 k-mesh, spin-polarised, 2 steps): 15 s on 16 vCPUs (Intel Xeon).", "PBEsol+U single point with band energies (14 atoms, 7×7×7 k-mesh, bands at 96 k-points, spin-polarised): 6 s on 16 vCPUs (AMD EPYC).", "PBEsol+U single point with band energies, 2 runs (14 atoms, 7×7×7 k-mesh, spin-polarised): 8 s (bands at 18 k-points) and 8 s (bands at 6 k-points) on 4 vCPUs (AMD EPYC).", "PBEsol+U DFPT Γ-point phonons, permittivity and Born charges with their ground state (14 atoms, 7×7×7 k-mesh, spin-polarised): 5.7 min on 16 vCPUs (AMD EPYC).", "Together these used 1.7 vCPU-hours."]}}